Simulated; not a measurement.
{"formula": "ZrTi2Ni2Pd2As4", "space_group": "Pm", "property": "relaxed structure and formation energy", "method": {"name": "r²SCAN", "program": "dft", "known_error": "On compounds other than oxides and halides in our tests, it missed measured formation enthalpies by 0.06 eV per atom and volumes by 1.6% on average. Its competing phases and elements may have used any of our builds. Put on one zero, their energies agreed within 0.13 meV per atom in nine of ten, but about one magnetic run in fifty ended in another state."}, "notes": ["A learned potential took the relaxation's first steps, and DFT finished it. No distortion of lower symmetry was looked for, except any that an order of spins or orbitals brings, so the crystal may be unstable against one.", "The hull is built from a list of measured and predicted phases of these elements, in the same method. Most of those were relaxed by a learned potential and then loosely by DFT, which in a few left the potential's cell as it was.", "In our tests the cohesive energies of 22 transition metals missed by 0.4 eV per atom on average, and a compound carries its elements' errors in proportion.", "The states at the Fermi level are averaged over about 0.1 eV.", "A label such as Ti1 counts that element's sites, in the structure's order.", "The formation energy is relative to ω-Zr (lower in r²SCAN than its usual form), ω-Ti (lower in r²SCAN than its usual form), ferromagnetic fcc Ni, fcc Pd (ferromagnetic in r²SCAN, unlike the real metal; the moments lower that metal by about 10 meV per Pd atom) and black As (not its usual form).", "Our list of phases has no other structure of this formula, so none was compared."], "structure": {"cell": {"a": 6.393, "b": 3.749, "c": 7.441, "beta": 91.83}, "sites": [["Zr", "1a", 0, 0, 0], ["Ti", "1a", 0.5002, 0, 0.1235], ["Ti", "1b", 0.9282, 0.5, 0.6241], ["Ni", "1b", 0.3156, 0.5, 0.8728], ["Ni", "1b", 0.8309, 0.5, 0.255], ["Pd", "1a", 0.0988, 0, 0.3784], ["Pd", "1a", 0.6101, 0, 0.7338], ["As", "1a", 0.2159, 0, 0.6952], ["As", "1a", 0.7002, 0, 0.4168], ["As", "1b", 0.2364, 0.5, 0.1886], ["As", "1b", 0.6982, 0.5, 0.9472]], "relaxed_in": "r²SCAN", "before_relaxation": {"source": "a calculated one from the Open Quantum Materials Database", "space_group": "Pm", "cell": {"a": 6.395, "b": 3.777, "c": 7.492, "beta": 91.28}, "sites": [["Zr", "1a", 0, 0, 0], ["Ti", "1a", 0.4987, 0, 0.1266], ["Ti", "1b", 0.9273, 0.5, 0.6283], ["Ni", "1b", 0.315, 0.5, 0.8722], ["Ni", "1b", 0.8236, 0.5, 0.2582], ["Pd", "1a", 0.0953, 0, 0.3789], ["Pd", "1a", 0.6082, 0, 0.7395], ["As", "1a", 0.2155, 0, 0.6927], ["As", "1a", 0.6932, 0, 0.4217], ["As", "1b", 0.2345, 0.5, 0.1903], ["As", "1b", 0.6981, 0.5, 0.9499]]}}, "values": {"formation_energy_eV_per_atom": -0.777, "energy_above_hull_meV_per_atom": 40, "cohesive_energy_eV_per_atom": 4.78, "band_gap_eV": 0.0, "states_at_fermi_level_per_eV_per_atom": 0.14, "unenhanced_sommerfeld_coefficient_mJ_per_K2_per_mol_of_atoms": 0.34, "density_g_per_cm3": 7.61, "volume_Å3_per_atom": 16.2, "magnetic_order": "none", "dimensions_of_bonding": 3, "is_polar": true, "nearest_neighbours_Å": {"Ni–As": 2.37, "Pd–As": 2.45, "Ti–As": 2.49, "Zr–As": 2.69}, "neighbours": {"Zr": "5 As (1 at 2.69, 2 at 2.71 and 2 at 2.76 Å), 2 Pd at 2.87 and 3.13 Å, 4 Ni (2 at 2.90 and 2 at 2.93 Å) and 4 Ti (1 at 3.30, 1 at 3.35 and 2 at 3.39 Å) [1 more As at 3.70 Å]", "Ti1": "5 As (1 at 2.49, 2 at 2.58 and 2 at 2.64 Å), 4 Ni (2 at 2.87 and 2 at 2.97 Å), 2 Pd at 3.01 and 3.24 Å and 2 Zr at 3.30 and 3.35 Å", "Ti2": "5 As (2 at 2.67, 2 at 2.81 and 1 at 2.86 Å), 2 Ni at 2.80 and 3.04 Å, 4 Pd (2 at 2.86 and 2 at 2.90 Å) and 2 Zr at 3.39 Å", "Ni1": "4 As (2 at 2.37, 1 at 2.42 and 1 at 2.49 Å), 3 Ti (2 at 2.87 and 1 at 3.04 Å), 2 Pd at 2.87 Å and 2 Zr at 2.93 Å [NiAs₄ tetrahedron, angles 91 to 119°]", "Ni2": "4 As (2 at 2.39, 1 at 2.42 and 1 at 2.65 Å), 2 Pd at 2.68 Å, 3 Ti (1 at 2.80 and 2 at 2.97 Å) and 2 Zr at 2.90 Å [NiAs₄ tetrahedron, uneven bonds, angles 98 to 117°]", "Pd1": "4 As (1 at 2.45, 2 at 2.52 and 1 at 2.57 Å), 2 Ni at 2.68 Å, 3 Ti (2 at 2.86 and 1 at 3.24 Å) and 1 Zr at 2.87 Å [PdAs₄ tetrahedron, angles 96 to 116°]", "Pd2": "4 As (1 at 2.45, 2 at 2.51 and 1 at 2.53 Å), 2 Ni at 2.87 Å, 3 Ti (2 at 2.90 and 1 at 3.01 Å) and 1 Zr at 3.13 Å", "As1": "2 Ni at 2.37 Å, 2 Pd at 2.45 and 2.53 Å, 2 Ti at 2.67 Å and 1 Zr at 2.69 Å", "As2": "2 Ni at 2.39 Å, 2 Pd at 2.45 and 2.57 Å and 3 Ti (1 at 2.49 and 2 at 2.81 Å)", "As3": "2 Ni at 2.42 and 2.65 Å, 2 Pd at 2.52 Å, 2 Ti at 2.58 Å and 2 Zr at 2.76 Å", "As4": "2 Ni at 2.42 and 2.49 Å, 2 Pd at 2.51 Å, 3 Ti (2 at 2.64 and 1 at 2.86 Å) and 2 Zr at 2.71 Å"}, "shortest_distances_of_other_pairs_Å": {"Zr–Zr": 3.75, "Ti–Ti": 3.75, "Ni–Ni": 3.75, "Pd–Pd": 3.75}, "lowest_mixture_of_other_formulas": [{"formula": "Ti3Ni4As4", "space_group": "Pm", "share_of_atoms": 0.333, "formation_energy_eV_per_atom": -0.76, "structure_is_from": "OQMD"}, {"formula": "Zr3Pd4As4", "space_group": "Pm", "share_of_atoms": 0.333, "formation_energy_eV_per_atom": -0.934, "structure_is_from": "OQMD"}, {"formula": "Ti3Ni2Pd2As4", "space_group": "Pm", "share_of_atoms": 0.333, "formation_energy_eV_per_atom": -0.757, "structure_is_from": "OQMD"}], "energy_above_that_mixture_meV_per_atom": 40}, "notes_on_the_results": {"notes": ["Through its 5 As, Zr shares edges with 2 Zr, 4 Ti, 4 Ni and 2 Pd, and corners with 4 Ti, 2 Ni and 6 Pd. Through its 5 As, Ti1 shares edges with 2 Zr, 2 Ti, 4 Ni and 2 Pd, and corners with 4 Zr, 4 Ti (Ti–As–Ti 133 to 136°), 2 Ni and 6 Pd. Through its 5 As, Ti2 shares edges with 2 Zr, 2 Ti, 2 Ni and 4 Pd, and corners with 4 Ti (Ti–As–Ti 133 to 136°), 6 Ni and 2 Pd. Through its 4 As, Ni1 shares edges with 2 Zr, 3 Ti and 2 Pd, and corners with 2 Zr, 3 Ti, 4 Ni (Ni–As–Ni 105 to 122°) and 4 Pd. Through its 4 As, Ni2 shares edges with 2 Zr, 3 Ti and 2 Pd, and corners with 5 Ti, 4 Ni (Ni–As–Ni 103 to 122°) and 4 Pd. Through its 4 As, Pd1 shares edges with 1 Zr, 3 Ti and 2 Ni, and corners with 3 Zr, 3 Ti, 4 Ni and 4 Pd (Pd–As–Pd 96 to 112°). Through its 4 As, Pd2 shares edges with 1 Zr, 3 Ti and 2 Ni, and corners with 3 Zr, 5 Ti, 4 Ni and 4 Pd (Pd–As–Pd 97 to 112°).", "No lower state came from starting with parallel spins.", "It has no gap, as the valence and conduction bands overlap, by at least 0.32 eV."]}, "run_times": {"relaxation_and_ground_state": ["The learned potential PET-OMat, first guess at the structure, which DFT may not use (11 atoms): 12 s on 4 vCPUs (AMD EPYC).", "r²SCAN single point, 2 runs (11 atoms): 14 s (192 k-points, light settings) and 22 s (54 k-points, spin-polarised) on 4 vCPUs.", "r²SCAN single point, 3 runs (11 atoms): from 9 s to 14 s (both of those: 192 k-points, spin-polarised, light settings) on 16 vCPUs, summing to 33 s.", "r²SCAN relaxation (11 atoms, 210 k-points, 6 steps): 23 s on 16 vCPUs (Intel Xeon).", "r²SCAN single point with band energies, 3 runs (11 atoms, 240 k-points): from 9 s (bands at 31 k-points) to 61 s (bands at 343 k-points) on 16 vCPUs, summing to 1.7 min.", "Together these used 46 vCPU-minutes."]}}